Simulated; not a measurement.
{"material": "amorphous Sb₁₉Ge₁₆S₄₃Te₂₂", "nominal_atomic_percent": {"Ge": 16.0, "S": 43.0, "Sb": 19.0, "Te": 22.0}, "how_its_cells_were_made": "A learned potential (a NEP) cooled 6 melts of about 100 atoms (starting temperature 1200 K) at 0.7 K/ps, under 0.3 GPa, and another, PET-MAD, annealed them. VASP, in r²SCAN+rVV10 without spin, then relaxed each glass's atoms and volume at 0 K. The melts were cooled under a load, which was chosen to bring six trial glasses near their measured densities. So fast a quench leaves more disorder than a real glass has, and the composition may really crystallise or unmix.", "cell": "Number 2 of 6. One cell's values scatter about the glass's.", "atoms_in_the_cell": {"Ge": 16, "S": 44, "Sb": 20, "Te": 22}, "structure": {"method": "A learned potential's quench, last relaxed in r²SCAN+rVV10 by our DFT code.", "cubic_cell_side_angstrom": 14.523, "positions_angstrom": {"Ge": [[12.7, 2.42, 2.9], [9.47, 10.33, 13.65], [8.3, 10.79, 2.49], [9.67, 7.46, 11.04], [14.38, 2.81, 14.29], [1.82, 2.28, 2.56], [3.28, 1.36, 9.05], [7.78, 13.62, 5.17], [6.24, 11.95, 0.01], [12.53, 8.74, 4.8], [1.18, 12.8, 8.56], [0.45, 9.72, 10.41], [0.41, 9.75, 13.93], [1.98, 1.91, 5.9], [14.19, 11.03, 2.42], [8.05, 5.7, 8.57]], "S": [[12.4, 2.35, 0.67], [10.09, 10.97, 1.2], [4.53, 9.88, 4.56], [6.31, 13.92, 13.51], [2.41, 4.1, 5.66], [7.22, 10.17, 13.64], [14.21, 11.8, 9.92], [1.74, 0.63, 4.07], [5.65, 12.98, 5.25], [2.85, 3.55, 9.28], [3.75, 0.91, 6.92], [13.66, 9.16, 12.15], [8.99, 5.36, 10.59], [0.24, 2.07, 7.24], [11.62, 7.84, 10.02], [0.58, 4.9, 14.26], [11.02, 7.98, 3.37], [11.7, 9.22, 6.81], [0.41, 5.64, 10.82], [7.39, 8.76, 2.58], [6.74, 12.34, 2.13], [6.05, 6.68, 8.69], [6.61, 10.55, 7.82], [9.14, 7.14, 7.28], [8.21, 13.91, 7.35], [13.9, 6.97, 4.89], [5.38, 11.84, 10.72], [2.44, 9.85, 11.36], [9.5, 4.18, 14.1], [3.89, 2.93, 2.89], [7.98, 8.81, 10.58], [1.89, 10.85, 2.58], [12.46, 3.88, 9.25], [1.8, 14.46, 9.99], [4.18, 11.15, 14.29], [6.5, 6.45, 14.03], [13.35, 9.51, 1.01], [4.48, 3.22, 13.93], [0.1, 3.59, 3.2], [13.98, 2.28, 12.14], [13.44, 10.76, 4.49], [1.54, 1.49, 0.48], [6.97, 4.02, 2.07], [0.16, 13.43, 6.7]], "Sb": [[10.72, 2.11, 9.2], [8.82, 10.47, 8.93], [7.93, 2.27, 14.35], [8.39, 5.82, 0.99], [10.91, 11.75, 11.8], [4.68, 4.75, 1.34], [1.98, 4.27, 12.16], [2.71, 12.64, 1.09], [6.75, 8.86, 4.98], [12.7, 6.21, 2.81], [11.58, 6.91, 7.72], [1.01, 4.38, 7.74], [5.99, 4.57, 12.48], [3.1, 7.91, 4.75], [5.06, 4.92, 7.25], [12.9, 4.49, 11.6], [5.87, 12.99, 7.71], [12.23, 13.49, 7.31], [4.3, 13.56, 12.06], [4.26, 9.86, 9.64]], "Te": [[7.51, 3.42, 7.5], [13.61, 13.41, 1.53], [2.72, 7.22, 8.29], [3.0, 11.29, 7.47], [9.28, 11.5, 4.76], [0.28, 8.43, 8.12], [5.44, 6.24, 4.59], [12.27, 0.0, 3.82], [11.26, 1.47, 6.49], [8.59, 12.69, 10.66], [5.42, 1.19, 10.51], [0.77, 12.37, 13.59], [1.83, 7.06, 2.26], [2.41, 8.07, 14.32], [9.37, 0.66, 1.67], [11.26, 13.98, 13.54], [3.9, 6.31, 11.78], [9.69, 1.3, 12.23], [7.97, 1.36, 3.94], [10.29, 7.77, 13.55], [11.06, 4.18, 3.89], [12.4, 14.5, 9.91]]}}, "density": {"method": "The volume that VASP's r²SCAN+rVV10 gave after the learned potential's quench.", "known_error": "It was about 4% under the measured density in 32 chalcogenide glasses and films.", "g_per_cm3": 4.24}, "thermal_conductivity": {"method": "Calculated by the harmonic theory of Allen and Feldman, in r²SCAN+rVV10 without spin, by our plane-wave PAW DFT code. That relaxed the cell's atoms again at its volume, to 0.003 eV/Å, and found its force constants by perturbation theory, at 300 eV and Γ. They were interpolated to 4×4×4 wavevectors, with the long-ranged forces of the Born charges. A mode's diffusivity sums its couplings to the others by the heat flux, and we gave that sum's delta function a Gaussian's standard deviation of 0.44 meV, which is four spacings of the lower half of the modes. The modes have Bose–Einstein statistics, and the structure is frozen at every temperature. Anharmonicity, the long free paths of sound waves, any electrons' heat and a film's interfaces are left out.", "known_error": "It usually reads low, and it failed its check on changes. For about 35 chalcogenide glasses and films at room temperature, it gave a median of about 0.75 of the measured value, and 0.6 to 1.15 for eight in ten. Most bulk selenides read about 0.7, as did Ge₂Sb₂Te₅, the best-measured film, while one laboratory's films and two Te-rich glasses mostly read high. It followed the changes among bulk Ge–Ga–Se glasses, but among like tellurides it did worse than assuming none. Other temperatures are unchecked, and many such glasses soften or crystallise below 600 K.", "at_300_k_w_per_m_k": 0.145, "along_x_y_and_z_at_300_k_w_per_m_k": [0.127, 0.124, 0.185], "by_temperature_w_per_m_k": {"100 K": 0.128, "150 K": 0.137, "200 K": 0.142, "250 K": 0.144, "300 K": 0.145, "400 K": 0.147, "500 K": 0.148, "600 K": 0.148}}, "dielectric_response": {"method": "Perturbation theory in r²SCAN+rVV10 by our DFT code, on one shifted k-point, with the ions' part from the harmonic modes at Γ. One soft mode can dominate that part in a cell.", "known_error": "These weren't checked against measurements, and defect levels in a quenched cell's gap can inflate them. In 99 chalcogenide cells the electronic constant was a median 6% above that of a method in VASP, and the static one 9%. In this cell, the program warned that the k-points may be too few for this response.", "electronic_dielectric_constant": 8.59, "static_dielectric_constant": 15.2, "mean_born_charges_e": {"Ge": 2.68, "S": -1.79, "Sb": 2.73, "Te": -0.85}}, "run_times": ["r²SCAN+rVV10 relaxation, perturbation theory with a field and Allen–Feldman sums in our DFT code (102 atoms): 836 s on 16 vCPUs (AMD EPYC)."]}